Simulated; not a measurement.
{"formula": "Rb2PtF8", "space_group": "C2/m", "property": "Bader charges", "method": {"name": "r²SCAN, with Bader's analysis of the density", "program": "our DFT code", "known_error": "In our tests on over 100 crystals, our DFT code's and VASP's mean charges of an element differed by 0.01 e in the median, and by about 0.3 e at most, in perchlorates, where our DFT code's match a calculation with all the electrons."}, "notes": ["Sites are numbered by element in the order of the structure's list, and are given only where an element's atoms differ by 0.05 e or more.", "A Bader charge is not an oxidation state: in a salt it's usually smaller, and in an alloy it also counts how the atoms share the space.", "Our own script averages the atoms' charges, and gives any maximum of the density on a bond between two like atoms of a non-metal or metalloid to those atoms.", "The values leave out spin–orbit coupling.", "The remaining notes are on the crystal's structure and ground state.", "The magnetic orders were compared without spin–orbit coupling, which is strong on Pt, and can change which is lowest.", "r²SCAN can choose the wrong magnetic order, or give one to a crystal that really has none."], "caution": "The crystal's structure or ground state is in some doubt; see the notes after the results.", "values": {"mean_charges_e": {"Rb": 0.94, "Pt": 2.33, "F": -0.53}, "charges_of_unlike_sites_e": {"F1": -0.51, "F2": -0.46, "F3": -0.56}, "mean_basin_volumes_Å3": {"Rb": 26.2, "Pt": 11.3, "F": 16.7}}, "structure": {"cell": {"a": 11.564, "b": 8.287, "c": 5.065, "beta": 113.6}, "sites": [["Rb", "4i", 0.3288, 0, 0.7021], ["Pt", "2a", 0, 0, 0], ["F", "4i", 0.0964, 0, 0.7776], ["F", "4i", 0.4334, 0, 0.3029], ["F", "8j", 0.111, 0.1595, 0.2426]], "relaxed_in": "r²SCAN", "starting_structure": "a calculated one from the Alexandria database"}, "ground_state": {"method": "r²SCAN", "program": "our DFT code", "energy_above_hull_meV_per_atom": 41, "magnetic_order": "antiferromagnetic", "kind_of_order_is_decided_in_this_method": false}, "notes_on_the_results": {"notes": ["The basins leave out 11% of the cell, where the density is under 0.001 electrons per bohr³.", "The remaining notes are on the crystal's structure and ground state.", "Started from a learned potential's guess instead, DFT relaxes the crystal into another form, with space group C2/m and 17.62 Å³ per atom, which is 17 meV per atom lower, and which the energy above the hull doesn't count.", "Without a U, the gap in r²SCAN of a compound with moments on an open d shell can be several times too narrow.", "By the formula's charges, its Pt has four 5d electrons, and in an octahedron spin–orbit coupling usually leaves such an ion with no moment (J = 0). So the real crystal may well have no moments on Pt, and no order of them. In our tests K₂OsBr₆ and Ba₂YIrO₆ kept their moments even with the coupling, though both are really non-magnetic (Warzanowski et al., doi:10.1103/PhysRevB.108.125120, 2023; and Hammerath et al., arXiv:1707.06027, 2017)."]}, "run_times": {"this_property": ["Our DFT code, r²SCAN single point with Bader charges (22 atoms, 96 k-points, spin-polarised): 67 s on 16 vCPUs (Intel Xeon)."]}}